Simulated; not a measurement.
{"formula": "Co2P3O10", "space_group": "P-1", "property": "electric field gradients and quadrupole couplings", "method": {"name": "r²SCAN+U (U = 2.3 eV on Co)", "program": "dft", "known_error": "In our tests on 74 crystals, none a known magnet or with a U, 83 quadrupole couplings lay typically 10% from the measured ones, but small ones can be far off, and in four salts with nearly degenerate d orbitals Fe's Mössbauer splittings were mostly 1.6 to 3 times too large."}, "notes": ["The gradients are for atoms at rest. Vzz is the tensor's principal value of largest size. A coupling is the size of eQVzz/h, for the isotope's tabulated quadrupole moment Q (Stone, IAEA, INDC(NDS)-0833, 2021). A site's number counts its element's sites in the structure's order.", "The gradients are those of the magnetic state, whose order, uneven filling of the orbitals or slight distortion can give a site a gradient or an asymmetry that the structure's symmetry forbids. Where it makes a site's atoms differ, the largest is given. An NQR line leaves out the hyperfine field of that order, which would split it.", "The remaining notes are on the crystal's structure and ground state.", "In our tests on oxides, the gap in r²SCAN with a U missed measured ones by 0.5 eV on average, and was about as often too wide as too narrow.", "r²SCAN+U can choose the wrong magnetic order, or give one to a crystal that really has none."], "caution": "Some of these results are doubtful; see the notes after them.", "structure": {"cell": {"a": 7.734, "b": 7.763, "c": 9.861, "alpha": 88.29, "beta": 116.52, "gamma": 118.84}, "sites": [["Co", "2i", 0.2905, 0.284, 0.494], ["Co", "2i", 0.2945, 0.8152, 0.012], ["P", "2i", 0.1693, 0.5459, 0.2444], ["P", "2i", 0.1846, 0.9308, 0.2569], ["P", "2i", 0.2029, 0.0832, 0.7508], ["O", "2i", 0.0664, 0.1141, 0.8246], ["O", "2i", 0.0734, 0.6386, 0.8225], ["O", "2i", 0.0451, 0.8905, 0.627], ["O", "2i", 0.1621, 0.7286, 0.3086], ["O", "2i", 0.333, 0.5145, 0.3848], ["O", "2i", 0.2377, 0.5996, 0.1214], ["O", "2i", 0.2474, 0.9583, 0.1295], ["O", "2i", 0.3137, 0.2719, 0.7015], ["O", "2i", 0.3401, 0.1004, 0.3977], ["O", "2i", 0.3813, 0.0604, 0.898]], "relaxed_in": "r²SCAN+U (U = 2.3 eV on Co)", "starting_structure": "a calculated one from the Materials Project"}, "values": {"sites": {"Co1": {"Vzz_1e21_V_per_m2": -7.74, "asymmetry": 0.45, "Vzz_axis": "towards a neighbouring O", "isotope": "59Co", "quadrupole_coupling_size_MHz": 78.6, "highest_NQR_line_MHz": 16.5}, "Co2": {"Vzz_1e21_V_per_m2": 14.7, "asymmetry": 0.2, "Vzz_axis": "towards a neighbouring O", "isotope": "59Co", "quadrupole_coupling_size_MHz": 149, "highest_NQR_line_MHz": 31.8}, "P1": {"Vzz_1e21_V_per_m2": 5.16, "asymmetry": 0.67}, "P2": {"Vzz_1e21_V_per_m2": -6.22, "asymmetry": 0.52}, "P3": {"Vzz_1e21_V_per_m2": 6.07, "asymmetry": 0.85}, "O1": {"Vzz_1e21_V_per_m2": 13.3, "asymmetry": 0.4, "isotope": "17O", "quadrupole_coupling_size_MHz": 8.24, "highest_NQR_line_MHz": 2.4}, "O2": {"Vzz_1e21_V_per_m2": 9.58, "asymmetry": 0.27, "isotope": "17O", "quadrupole_coupling_size_MHz": 5.93, "highest_NQR_line_MHz": 1.75}, "O3": {"Vzz_1e21_V_per_m2": 9.0, "asymmetry": 0.36, "isotope": "17O", "quadrupole_coupling_size_MHz": 5.57, "highest_NQR_line_MHz": 1.63}, "O4": {"Vzz_1e21_V_per_m2": 13.8, "asymmetry": 0.33, "isotope": "17O", "quadrupole_coupling_size_MHz": 8.52, "highest_NQR_line_MHz": 2.5}, "O5": {"Vzz_1e21_V_per_m2": 9.16, "asymmetry": 0.52, "isotope": "17O", "quadrupole_coupling_size_MHz": 5.67, "highest_NQR_line_MHz": 1.62}, "O6": {"Vzz_1e21_V_per_m2": 9.6, "asymmetry": 0.33, "isotope": "17O", "quadrupole_coupling_size_MHz": 5.94, "highest_NQR_line_MHz": 1.75}, "O7": {"Vzz_1e21_V_per_m2": 9.77, "asymmetry": 0.04, "isotope": "17O", "quadrupole_coupling_size_MHz": 6.05, "highest_NQR_line_MHz": 1.81}, "O8": {"Vzz_1e21_V_per_m2": 9.01, "asymmetry": 0.32, "isotope": "17O", "quadrupole_coupling_size_MHz": 5.58, "highest_NQR_line_MHz": 1.64}, "O9": {"Vzz_1e21_V_per_m2": 8.96, "asymmetry": 0.1, "isotope": "17O", "quadrupole_coupling_size_MHz": 5.55, "highest_NQR_line_MHz": 1.66}, "O10": {"Vzz_1e21_V_per_m2": 8.86, "asymmetry": 0.68, "isotope": "17O", "quadrupole_coupling_size_MHz": 5.48, "highest_NQR_line_MHz": 1.53}}}, "ground_state": {"method": "r²SCAN+U", "program": "dft", "energy_above_hull_meV_per_atom": 52, "magnetic_order": "antiferromagnetic", "kind_of_order_is_decided_in_this_method": false}, "notes_on_the_results": {"notes": ["By Löwdin's projections, Co1's d orbitals hold 7.18 electrons, and dxy + dx²−y² − (dxz + dyz)/2 − dz² is −0.27, with z along the axis of Vzz; Co2's d orbitals hold 6.86 electrons, and dxy + dx²−y² − (dxz + dyz)/2 − dz² is +0.64, with z along the axis of Vzz. These counts move charge from anions to cations, so they compare only between sites with like neighbours, and to about 0.03 electron. A positive imbalance makes Vzz more positive, but uneven p orbitals, which aren't counted, often outweigh it.", "Where the asymmetry is near 1, Vzz's sign and axis say little.", "The remaining notes are on the crystal's structure and ground state.", "The crystal's relaxation moved far from the starting structure.", "Another structure of this formula, one from the Materials Project in space group P2_1/m, lies 26 meV per atom below the crystal.", "The electrons with a U may settle in several states, and this is the lowest that a search found in this cell."]}, "run_times": {"this_property": ["r²SCAN+U single point with electric field gradients (30 atoms, 100 k-points, spin-polarised): 2.4 min on 16 vCPUs (AMD EPYC).", "r²SCAN+U single point (30 atoms, 100 k-points, spin-polarised): 2.7 min on 16 vCPUs (AMD EPYC).", "Together these used 82 vCPU-minutes."]}}